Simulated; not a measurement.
{"formula": "CaLa2FeO6", "space_group": "C2/m", "property": "a calculation that gave no result", "of": {"calculation": "magnetocrystalline anisotropy", "settings": {"functional": "r2SCAN", "self-consistent": false}}, "method": {"name": "magnetocrystalline anisotropy, for the crystal as relaxed in r²SCAN+U (U = 2.5 eV on Fe)", "program": "dft"}, "notes": ["The remaining notes are on the crystal's structure and ground state.", "In our tests on oxides, the gap in r²SCAN with a U missed measured ones by 0.5 eV on average, and was about as often too wide as too narrow.", "r²SCAN+U can choose the wrong magnetic order, or give one to a crystal that really has none."], "structure": {"cell": {"a": 9.909, "b": 5.538, "c": 5.704, "beta": 121.24}, "sites": [["Ca", "2a", 0, 0, 0], ["La", "4i", 0.2426, 0, 0.7312], ["Fe", "2d", 0, 0.5, 0.5], ["O", "4i", 0.2621, 0, 0.1514], ["O", "8j", 0.0621, 0.2654, 0.3408]], "relaxed_in": "r²SCAN+U (U = 2.5 eV on Fe)", "starting_structure": "a calculated one from the Materials Project"}, "ground_state": {"method": "r²SCAN+U", "program": "dft", "energy_above_hull_meV_per_atom": 71, "magnetic_order": "antiferromagnetic"}, "notes_on_the_results": {"notes": ["The anisotropy is not settled, since second variation comes out unstable, and self-consistent runs alone aren't made for an order of so low a symmetry. The finest k-mesh has 32 points, with a smearing of 0.05 eV. An unstable response may be the method's fault, or the calculated collinear order may be no minimum.", "The remaining notes are on the crystal's structure and ground state.", "The crystal's relaxation began in space group P-1 with 10 atoms in the primitive cell, and ended within 0.03 Å of the higher symmetry of space group C2/m."]}, "run_times": {"this_calculation": ["r²SCAN single point with force-theorem magnetic anisotropy, stopped by an error, 3 runs (20 atoms, 32 k-points, spin-polarised): 37 to 84 s each on 16 vCPUs, summing to 3.3 min.", "r²SCAN single point (20 atoms, 32 k-points, spin-polarised): 20 s on 16 vCPUs (AMD EPYC).", "pymatgen, Ewald sums of magnetic dipoles: 1 s on 4 vCPUs (AMD EPYC).", "Together these used 58 vCPU-minutes."]}}